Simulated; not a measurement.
{"formula": "Mg2ScTa3N6", "space_group": "C2/m", "property": "electric field gradients and quadrupole couplings", "method": {"name": "r²SCAN", "program": "dft", "known_error": "In our tests on 74 crystals, 83 quadrupole couplings of various elements lay typically 10% from the measured ones, and within 25% four times in five, though small ones can be far off."}, "notes": ["The gradients are for atoms at rest. Vzz is the tensor's principal value of largest size. A coupling is the size of eQVzz/h, for the isotope's tabulated quadrupole moment Q (Stone, IAEA, INDC(NDS)-0833, 2021). A site's number counts its element's sites in the structure's order.", "Spin–orbit coupling is left out, which can move the gradients at and beside Ta. In our tests it moved some heavy elements' by next to nothing, and Bi's in Bi₂Se₃ by over half."], "structure": {"cell": {"a": 5.31, "b": 9.191, "c": 5.464, "beta": 108.82}, "sites": [["Mg", "4g", 0, 0.3341, 0], ["Sc", "2a", 0, 0, 0], ["Ta", "2d", 0, 0.5, 0.5], ["Ta", "4h", 0, 0.1741, 0.5], ["N", "4i", 0.2496, 0, 0.7383], ["N", "8j", 0.2486, 0.331, 0.7482]], "relaxed_in": "r²SCAN", "starting_structure": "a calculated one from the Alexandria database"}, "values": {"sites": {"Mg": {"Vzz_1e21_V_per_m2": -0.07, "asymmetry": 0.39, "isotope": "25Mg", "quadrupole_coupling_size_MHz": 0.331, "highest_NQR_line_MHz": 0.097}, "Sc": {"Vzz_1e21_V_per_m2": 0.73, "asymmetry": 0.57, "Vzz_axis": "towards a neighbouring N", "isotope": "45Sc", "quadrupole_coupling_size_MHz": 3.9, "highest_NQR_line_MHz": 0.808}, "Ta1": {"Vzz_1e21_V_per_m2": -7.2, "asymmetry": 0.28, "isotope": "181Ta", "quadrupole_coupling_size_MHz": 552, "highest_NQR_line_MHz": 117}, "Ta2": {"Vzz_1e21_V_per_m2": -7.28, "asymmetry": 0.12, "isotope": "181Ta", "quadrupole_coupling_size_MHz": 558, "highest_NQR_line_MHz": 119}, "N1": {"Vzz_1e21_V_per_m2": -0.74, "asymmetry": 0.51, "isotope": "14N", "quadrupole_coupling_size_MHz": 0.366, "highest_NQR_line_MHz": 0.322}, "N2": {"Vzz_1e21_V_per_m2": -1.05, "asymmetry": 0.2, "isotope": "14N", "quadrupole_coupling_size_MHz": 0.519, "highest_NQR_line_MHz": 0.416}}}, "ground_state": {"method": "r²SCAN", "program": "dft", "energy_above_hull_meV_per_atom": 104, "magnetic_order": "none"}, "notes_on_the_results": {"notes": ["At Mg, Ta1, Ta2, N1 and N2, a coarser mesh of k-points may change the gradient by up to a quarter, or by 0.04 × 10²¹ V/m² where it is small."]}, "run_times": {"this_property": ["r²SCAN single point with electric field gradients, 2 runs (12 atoms): 12 s (800 k-points) and 16 s (1,584 k-points) on 16 vCPUs (AMD EPYC)."]}}